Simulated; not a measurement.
{"formula": "CdCO3", "space_group": "R-3c", "property": "relaxed structure and ground state", "method": {"name": "vdW-DF3-opt2", "program": "VASP 6.6.1", "in_general": "The crystal is relaxed with density functional theory in VASP, a plane-wave PAW code, using vdW-DF3-opt2, a nonlocal van der Waals functional, with spin. DFT starts from a learned potential's guess (PET-MAD or PET-OMat) where that lies near the starting structure, and from the starting structure too where the guess goes far. A few collinear magnetic orders are tried wherever a moment survives, and the relaxation keeps the starting symmetry unless such an order lowers it. All this is at 0 K, for perfectly ordered crystals, without zero-point energy, spin–orbit coupling or a Hubbard U. VASP gives the energies, forces and stresses, and our own optimiser moves the atoms and the cell, with the stress corrected for the finite cutoff."}, "values": {"volume_Å3_per_atom": 11.52, "density_g_per_cm3": 4.97, "formation_energy_eV_per_atom": -1.472, "band_gap_eV": 2.79, "least_direct_gap_eV": 3.71, "magnetic_order": "none"}, "structure": {"cell": {"a": 4.971, "c": 16.148}, "sites": [["Cd", "6b", 0, 0, 0], ["C", "6a", 0, 0, 0.25], ["O", "18e", 0.2603, 0, 0.25]], "relaxed_in": "vdW-DF3-opt2", "starting_structure": "a measured one from the Crystallography Open Database", "before_relaxation": {"space_group": "R-3c", "cell": {"a": 4.92, "c": 16.298}, "sites": [["Cd", "6b", 0, 0, 0], ["C", "6a", 0, 0, 0.25], ["O", "18e", 0.2614, 0, 0.25]]}}, "measured": ["Measured at an unlisted temperature: a = 4.920 Å and c = 16.298 Å (American Mineralogist 46, 1283, 1961; COD 9000100). The relaxed volume is 1.1% larger. In the measured cell, the relaxed fractional coordinates put every atom within 0.01 Å of its measured place."], "notes_on_the_results": {"notes": ["Relaxed CdCO₃: space group R-3c, 10 atoms in the primitive cell, 11.52 Å³ per atom, 4.97 g/cm³", "Neighbours: Cd has 6 O at 2.30 Å [CdO₆ octahedron]. C has 3 O at 1.29 Å. O has 1 C at 1.29 Å and 2 Cd at 2.30 Å. The shortest Cd–Cd distance is 3.93 Å.", "Formation energy: −1.472 eV per atom, from hcp Cd (space group P6_3/mmc), graphite (space group P6_3/mmc) and O₂ molecules.", "Magnetism: no moments survive from a start with parallel spins.", "Band gap (vdW-DF3-opt2): 2.79 eV, indirect, from the zone-boundary point k = (0, 0.5, 1) to Γ. The least direct gap is 3.71 eV, at Γ. Here k is in the reciprocal axes of the conventional cell."]}, "run_times": {"this_calculation": ["VASP, vdW-DF3-opt2 single point, 2 runs (10 atoms): 32 s (50 k-points, spin-polarised, light settings) and 52 s (196 k-points) on 16 vCPUs.", "The learned potential PET-OMat, finite-difference Hessian to precondition DFT's relaxation (10 atoms): 5 s on 4 vCPUs (AMD EPYC).", "VASP, vdW-DF3-opt2 relaxation (10 atoms, 50 k-points, 3 steps): 68 s on 16 vCPUs (Intel Xeon).", "VASP, vdW-DF3-opt2 single point with band energies (10 atoms, 108 k-points, bands at 130 k-points): 76 s on 16 vCPUs (AMD EPYC).", "Together these used 61 vCPU-minutes."]}}